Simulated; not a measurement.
{"material": "amorphous B₅₀Si₅₀ oxide", "family": "silicate glasses and oxynitrides", "design": {"base": "B", "second": "Si", "second_percent": 50, "third": null, "third_percent": 0, "fourth": null, "fourth_percent": 0, "nitrogen": 0}, "nominal_atomic_percent": {"B": 18.18, "O": 63.64, "Si": 18.18}, "method": "One cell of this glass, which learned potentials quenched from the melt and DFT then relaxed. One cell's values scatter about the glass's. Springs kept the hot anions from pairing. So fast a quench leaves more disorder than a real glass has, and the composition may really crystallise or unmix. VASP then calculated the cells in r²SCAN+rVV10 at one k-point, without spin. A learned potential proposes how the ions follow a strain or a field, and directions in which it slides are pinned. That can leave one cell's modulus a fifth too high. The moduli are Voigt's averages, an upper bound. Neighbours are counted within 1.32 times the cation's usual distance to its three nearest anions, and their means are over the cations. The mean bond length averages each kind of bond's median. The formation energy is from the elements' crystals and molecules, with no correction. The electrons' responses are plain r²SCAN's. The spectrum is of independent electrons on a finer mesh, with the empty bands raised by HSE06's shift. Tauc's line is fitted where α is 30,000 to 200,000 per cm, and no gap is given where it ends well below the cells' lowest transitions. The index is at 633 nm, from ε∞ in a finite field, with that spectrum's dispersion.", "check_against_measurements": {"summary": "Against measurements on dense films and bulk glasses of oxides and oxynitrides, this method's mean error, and its root-mean-square error in a change, were: density 1% low and 5% (45 cases); Young's modulus 18% low and 21% (29 cases); index 1% high and 3% (34 cases); dielectric constant κ 3% low and 37% (76 cases); Tauc gap 13% low and 23% (31 cases, and 1 with no value). Over amorphous materials of all sorts, they were 1% high and 2% for 50 bond lengths, and 1% high and 13% for 53 coordination numbers. No formation energy or thermal conductivity was compared.", "properties": {"density": {"bar": "met", "least_change_taken_as_resolved": "12%"}, "Young's modulus": {"bar": "missed, with an error in a change of 21% (23% among films), against a bar of 11% and 64% for predicting no change", "least_change_taken_as_resolved": "26%"}, "refractive index": {"bar": "missed, with an error in a change of 4.1% among films, against a bar of 3.5% and 19% for predicting no change", "least_change_taken_as_resolved": "7%"}, "dielectric constant κ": {"bar": "missed, with an error in a change of 37% (45% among films), against a bar of 15% and 90% for predicting no change", "least_change_taken_as_resolved": "57%"}, "Tauc gap": {"bar": "missed, with an error in a change of 23%, against a bar of 9% and 39% for predicting no change", "least_change_taken_as_resolved": "26%"}, "mean bond length": {"bar": "missed, with an error in a change of 2.7% among films, against a bar of 2% and 22% for predicting no change", "least_change_taken_as_resolved": "4%"}, "mean coordination number": {"bar": "missed, with an error in a change of 13% (15% among films), against a bar of 10% and 69% for predicting no change", "least_change_taken_as_resolved": "17%"}}}, "atoms_in_the_cell": {"B": 18, "O": 63, "Si": 18}, "density_g_per_cm3": 2.035, "youngs_modulus_gpa": 39.144, "mean_coordination": 3.472, "mean_bond_length_angstrom": 1.511, "formation_energy_ev_per_atom": -2.73, "static_dielectric_constant": 3.843, "refractive_index": 1.46, "tauc_gap_ev": 8.264, "bulk_modulus_gpa": 22.472, "shear_modulus_gpa": 16.18, "electronic_dielectric_constant": 2.111, "hse06_gap_between_levels_at_gamma_ev": 7.134, "failures": [], "structure_from_the_learned_potential": {"cubic_cell_side_angstrom": 11.165, "positions_angstrom": {"B": [[11.054, 2.026, 2.903], [3.828, 3.287, 7.928], [8.275, 8.516, 4.945], [3.786, 2.922, 5.547], [6.329, 1.856, 0.244], [2.533, 0.688, 10.567], [7.713, 11.134, 7.755], [4.899, 11.115, 11.142], [11.069, 8.854, 7.622], [5.523, 10.374, 8.771], [9.852, 9.001, 3.06], [0.991, 5.618, 2.675], [8.699, 1.027, 0.102], [0.868, 5.117, 5.194], [5.685, 8.545, 0.641], [6.743, 4.981, 2.69], [2.091, 2.752, 9.348], [6.419, 1.452, 3.774]], "O": [[8.118, 1.179, 8.308], [9.434, 8.385, 10.81], [0.009, 9.147, 2.779], [6.533, 10.502, 7.833], [3.098, 8.003, 6.852], [3.599, 5.0, 3.114], [0.46, 5.326, 3.904], [8.492, 10.835, 0.033], [4.97, 7.399, 0.573], [7.595, 3.886, 9.256], [8.224, 7.776, 6.076], [8.911, 9.277, 2.108], [2.532, 9.107, 2.049], [6.208, 5.256, 1.476], [3.48, 11.097, 11.125], [3.692, 5.069, 0.55], [7.171, 9.132, 4.46], [0.383, 4.047, 5.885], [2.719, 3.725, 8.636], [7.55, 5.767, 7.501], [7.711, 1.87, 3.889], [9.038, 3.779, 5.11], [1.933, 8.161, 4.425], [9.957, 2.729, 2.865], [9.254, 6.004, 9.513], [10.165, 1.865, 6.526], [9.474, 8.552, 4.289], [5.694, 2.865, 10.741], [5.494, 2.235, 3.144], [7.696, 1.902, 0.365], [5.648, 10.96, 9.963], [1.207, 0.432, 10.807], [7.942, 8.095, 8.646], [3.57, 2.506, 6.818], [3.663, 0.264, 2.691], [5.574, 0.876, 0.808], [9.656, 4.167, 7.669], [1.76, 5.931, 5.831], [6.147, 5.4, 3.851], [10.609, 8.002, 8.502], [10.701, 0.572, 8.766], [6.041, 0.281, 4.35], [9.952, 1.557, 11.083], [3.318, 2.189, 4.495], [4.854, 9.23, 3.342], [7.924, 4.306, 2.742], [4.466, 9.573, 8.451], [7.009, 8.619, 0.438], [1.163, 6.884, 2.229], [4.953, 9.713, 0.919], [3.294, 2.73, 1.822], [0.393, 9.621, 6.811], [2.909, 1.711, 9.728], [5.736, 7.622, 7.208], [5.109, 3.568, 8.276], [0.757, 2.746, 9.668], [0.903, 1.351, 2.934], [1.391, 4.576, 1.865], [4.871, 9.684, 5.847], [4.123, 6.705, 4.934], [5.663, 5.432, 10.084], [8.816, 10.644, 7.037], [4.471, 4.11, 5.404]], "Si": [[3.893, 1.814, 3.02], [8.476, 9.32, 0.564], [3.898, 9.916, 2.233], [10.102, 3.471, 6.293], [4.537, 8.706, 7.08], [4.607, 5.299, 4.33], [9.295, 7.618, 9.406], [9.617, 0.821, 7.615], [5.134, 5.793, 0.395], [1.395, 8.346, 2.912], [8.614, 3.193, 3.673], [6.014, 3.924, 9.568], [2.683, 7.225, 5.498], [0.05, 1.328, 10.11], [2.987, 4.309, 1.787], [8.529, 4.947, 8.499], [7.307, 7.353, 7.332], [5.75, 9.87, 4.523]]}}, "structure_relaxed_by_dft": {"cubic_cell_side_angstrom": 11.171, "positions_angstrom": {"B": [[11.071, 2.053, 2.845], [3.837, 3.283, 7.932], [8.282, 8.531, 4.962], [3.77, 2.915, 5.548], [6.342, 1.86, 0.261], [2.543, 0.696, 10.567], [7.719, 11.141, 7.761], [4.909, 11.128, 11.156], [11.099, 8.869, 7.629], [5.528, 10.382, 8.782], [9.861, 9.017, 3.072], [0.985, 5.613, 2.667], [8.713, 1.035, 0.122], [0.871, 5.108, 5.192], [5.693, 8.554, 0.644], [6.737, 4.969, 2.682], [2.092, 2.768, 9.347], [6.407, 1.45, 3.79]], "O": [[8.128, 1.188, 8.303], [9.436, 8.388, 10.822], [0.014, 9.173, 2.792], [6.538, 10.513, 7.841], [3.096, 7.995, 6.863], [3.568, 5.0, 3.116], [0.47, 5.286, 3.895], [8.511, 10.848, 0.045], [4.988, 7.402, 0.57], [7.608, 3.887, 9.274], [8.223, 7.783, 6.091], [8.92, 9.272, 2.113], [2.539, 9.1, 2.052], [6.217, 5.254, 1.462], [3.492, 11.118, 11.132], [3.701, 5.073, 0.548], [7.175, 9.146, 4.478], [0.383, 4.043, 5.895], [2.724, 3.738, 8.633], [7.553, 5.767, 7.513], [7.701, 1.869, 3.906], [9.051, 3.774, 5.108], [1.937, 8.177, 4.432], [9.94, 2.694, 2.861], [9.272, 6.011, 9.508], [10.175, 1.856, 6.524], [9.485, 8.58, 4.31], [5.706, 2.863, 10.755], [5.482, 2.229, 3.152], [7.712, 1.911, 0.396], [5.664, 10.958, 9.979], [1.214, 0.434, 10.804], [7.94, 8.098, 8.66], [3.57, 2.501, 6.824], [3.656, 0.259, 2.688], [5.589, 0.874, 0.82], [9.651, 4.156, 7.667], [1.758, 5.934, 5.821], [6.123, 5.374, 3.838], [10.605, 8.041, 8.508], [10.702, 0.572, 8.782], [6.026, 0.279, 4.365], [9.97, 1.562, 11.103], [3.301, 2.187, 4.49], [4.864, 9.232, 3.343], [7.921, 4.293, 2.746], [4.467, 9.583, 8.459], [7.015, 8.647, 0.439], [1.137, 6.894, 2.251], [4.952, 9.717, 0.924], [3.304, 2.733, 1.807], [0.43, 9.62, 6.811], [2.915, 1.729, 9.736], [5.735, 7.625, 7.226], [5.122, 3.551, 8.286], [0.755, 2.753, 9.67], [0.947, 1.431, 2.824], [1.387, 4.588, 1.831], [4.866, 9.679, 5.854], [4.121, 6.71, 4.925], [5.668, 5.432, 10.08], [8.833, 10.639, 7.049], [4.44, 4.111, 5.404]], "Si": [[3.878, 1.813, 3.015], [8.485, 9.332, 0.571], [3.9, 9.916, 2.24], [10.11, 3.463, 6.295], [4.532, 8.706, 7.091], [4.586, 5.294, 4.325], [9.302, 7.628, 9.413], [9.628, 0.816, 7.619], [5.142, 5.797, 0.387], [1.393, 8.357, 2.918], [8.611, 3.182, 3.676], [6.024, 3.919, 9.578], [2.684, 7.228, 5.499], [0.053, 1.334, 10.121], [2.982, 4.311, 1.775], [8.536, 4.946, 8.506], [7.308, 7.354, 7.344], [5.751, 9.874, 4.534]]}}, "run_times": ["melt and quench on the learned potential PET-MAD-S 1.6, 6 runs (99 atoms): 2,762 to 7,239 s each on 4 vCPUs (AMD EPYC, Intel Xeon).", "r²SCAN+rVV10 relaxation in VASP, 6 runs (99 atoms): 215 to 716 s each on 16 vCPUs (AMD EPYC, Intel Xeon).", "r²SCAN response to a field in VASP, 4 runs (99 atoms): 740 to 1,401 s each on 16 vCPUs (AMD EPYC, Intel Xeon).", "r²SCAN response to a field in VASP (again, by damped steps, as the Born charges had missed their sum rule), 3 runs (99 atoms): 1,922 to 1,981 s each on 16 vCPUs (AMD EPYC).", "r²SCAN+rVV10 force constants in VASP, 4 runs (99 atoms): 458 to 884 s each on 16 vCPUs (AMD EPYC, Intel Xeon).", "r²SCAN+rVV10 elastic constants in VASP, 6 runs (99 atoms): 448 to 1,184 s each on 16 vCPUs (AMD EPYC, Intel Xeon).", "HSE06 levels in VASP, 4 runs (99 atoms): 83 to 124 s each on 16 vCPUs (AMD EPYC, Intel Xeon).", "r²SCAN optical spectrum in VASP, 4 runs (99 atoms): 341 to 618 s each on 16 vCPUs (AMD EPYC, Intel Xeon)."]}